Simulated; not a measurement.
{"formula": "Ti3AlC4", "space_group": "Pm-3m", "property": "dilute substitutional solute", "of": {"solute": "Zn"}, "method": {"name": "r²SCAN supercell, relaxed in a fixed cell and corrected for its strain", "program": "dft", "known_error": "In pure non-magnetic metals, plain r²SCAN missed 22 measured heats of solution by 0.13 eV on average and up to 0.5, 32 changes of volume by 0.6 Å³ and up to 3.8, with transition metals' the worst, and 18 bindings with a vacancy by 0.07 eV and up to 0.2, and all three heats at saturation were 0.3 to 0.7 eV too high; no compound was checked."}, "notes": ["One atom of Zn took the place of one of C or Al or Ti in a supercell of 72 atoms that repeats every 9.6 Å, and the atoms were relaxed in the fixed cell. Each of four unlike sites was calculated.", "No site between the atoms was calculated. Each relaxation kept its starting symmetry, so a lower form with less would have been missed. Zero-point motion and the entropy of vibrations are left out.", "An element's sites are numbered in the order in which the structure lists them."], "caution": "Some of these results are doubtful; see the notes after them.", "values": {"replaces": "C", "site": ["C", "3d", 0.5, 0, 0], "heat_of_solution_from_its_element_eV": 0.96, "chemical_potential_of_the_replaced_atom_for_that_heat_from_its_element_eV": 0.0, "heat_of_solution_at_saturation_eV": 0.96, "change_of_volume_Å3_per_solute_atom": 11.0, "strongest_binding_with_a_neighbouring_vacancy_that_is_not_rare_at_that_chemical_potential_eV": -0.1, "that_vacancy_is_of": "C"}, "structure": {"cell": {"a": 4.314}, "sites": [["Ti", "3c", 0, 0.5, 0.5], ["Al", "1a", 0, 0, 0], ["C", "1b", 0.5, 0.5, 0.5], ["C", "3d", 0.5, 0, 0]], "relaxed_in": "r²SCAN", "starting_structure": "an ordered model of a disordered alloy, made by putting other elements into a structure from the Materials Project or the Crystallography Open Database and relaxing it with the learned potential PET-OMat"}, "ground_state": {"method": "r²SCAN", "program": "dft", "energy_above_hull_meV_per_atom": 233, "magnetic_order": "none"}, "notes_on_the_results": {"notes": ["Its heat of solution on C2 is 0.96 eV, counted from hcp Zn (space group P6_3/mmc). That is for the growth of the host that favours the solute most, with a chemical potential, counted from the element at 0 K, of 0.00 eV for C, in equilibrium with solid Al₄C₃ from the Materials Project and solid TiC from the Materials Project. It would be 2.06 eV on Al, 3.93 eV on Ti and 4.06 eV on C1, in the growth that favours each. None of the compounds of Zn that were calculated would form first in that growth, so the heat at saturation is the same. The higher that is, the less dissolves. The host lies 233 meV per atom above its competing phases, which set the chemical potentials. Its own atoms' are on average that much higher, and one element's may be several times that, which would shift the heats.", "Relaxing moves the nearest atoms: 4 Ti by 0.27 Å outwards on average; 2 Al by 0.29 Å outwards on average. By the cell's stress and the host's bulk modulus, each atom of Zn would swell the crystal by 11.0 Å³, or 109% of a mean atom's volume. For the fixed cell's strain, 0.08 eV has been taken off its energy there. For so large a misfit, larger cells changed the heats by up to 0.2 eV in our tests. No moment was put on the solute.", "Its binding energy with a vacancy of C2 at 3.05 Å is −0.10 eV, so they repel. There the Zn, which is on C2, moves 0.39 Å towards the empty site. With other neighbours it is 0.00 eV for C1 at 3.05 Å. Each is counted from the solute and the vacancy in cells of their own, with every cell corrected for its strain. A lone vacancy takes −1.74 eV on C2, 1.42 eV on C1, 5.60 eV on Al and 7.38 eV on Ti, in the growth for which the heat of solution is given. A kind that takes over 0.3 eV more than the cheapest is rare, and its binding doesn't count.", "With a vacancy of Ti at 2.16 Å, the Zn moves over half way into the empty site, and the cell lies 7.26 eV under the two apart. That can part into other defects than those two, so it isn't counted as a binding, though it may be bound. With a vacancy of Al at 2.16 Å, the Zn moves over half way into the empty site, and the cell lies 6.62 eV under the two apart. That can part into other defects than those two, so it isn't counted as a binding, though it may be bound."]}, "run_times": {"this_property": ["Choice of a supercell: 2 s on 16 vCPUs (AMD EPYC).", "r²SCAN single point, 27 runs: from 17 s (8 atoms, 1,944 k-points) to 7.1 min (71 atoms, 6×6×6 k-mesh) on 16 vCPUs, summing to 56 min.", "r²SCAN relaxation in a fixed cell, 24 runs (3×3×3 k-mesh): from 18 s (71 atoms, 6 steps) to 2.5 min (71 atoms, 15 steps) on 16 vCPUs (AMD EPYC), summing to 22 min.", "Together these used 21 vCPU-hours.", "Its runs, timed or not, include those on the perfect crystal, but not any shared ones behind its elements' energies and its competing phases."]}}